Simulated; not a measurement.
{"formula": "YGaO3", "space_group": "C2/c", "property": "electronic permittivity and Born charges", "method": {"name": "HSE06 perturbation theory, with the ions held, on the structure from r²SCAN", "program": "dft", "known_error": "In our tests of HSE06 on 19 crystals without moments, the electronic permittivity was typically 2% from the measured one, and at worst 35% too low."}, "notes": ["The indices and the reflectance, at normal incidence, hold well below the gap and above the vibrations, and the polarisability is by Clausius and Mossotti's relation. A single permittivity is a mean over directions, and the single index and the reflectance follow from the mean electronic permittivity. The principal indices are listed lowest first, and the birefringence is their spread.", "Tensors have x along a and y in the plane of a and b, and a Born tensor is that of the atom at its site's listed position, with a row for each direction of the field. An element's sites are numbered in the structure's order.", "The structure's stability wasn't tested in HSE06.", "The remaining notes are on the crystal's structure and ground state.", "Another structure of this formula, one from the Materials Project in space group P6_3cm, lies 17 meV per atom below the crystal.", "The gap in r²SCAN is typically 20 to 30% too narrow, by our tests."], "caution": "The crystal's structure or ground state is in some doubt; see the notes after the results.", "structure": {"cell": {"a": 10.177, "b": 9.454, "c": 5.655, "beta": 101.61}, "sites": [["Y", "4e", 0, 0.0973, 0.25], ["Y", "4e", 0, 0.6925, 0.25], ["Ga", "8f", 0.2041, 0.4068, 0.2843], ["O", "8f", 0.1115, 0.1013, 0.6377], ["O", "8f", 0.1196, 0.258, 0.1169], ["O", "8f", 0.1442, 0.4416, 0.5726]], "relaxed_in": "r²SCAN", "starting_structure": "a calculated one from the Alexandria database"}, "values": {"electronic_permittivity": 3.42, "refractive_index": 1.85, "principal_refractive_indices": [1.824, 1.839, 1.885], "birefringence": 0.061, "reflectance_below_the_gap": 0.089, "electronic_polarisability_Å3_per_formula_unit": 7.1, "electronic_permittivity_tensor": [[3.33, 0, 0.02], [0, 3.38, 0], [0.02, 0, 3.55]], "born_charges_e": [{"site": "Y1", "mean": 3.74, "tensor": [[3.33, 0, -0.05], [0, 4.06, 0], [-0.16, 0, 3.84]]}, {"site": "Y2", "mean": 3.77, "tensor": [[3.47, 0, -0.16], [0, 3.59, 0], [-0.01, 0, 4.24]]}, {"site": "Ga", "mean": 2.85, "tensor": [[2.96, 0.14, 0.15], [-0.04, 2.65, 0.1], [0.14, 0.02, 2.94]]}, {"site": "O1", "mean": -2.28, "tensor": [[-2.52, 0.01, -0.25], [0.05, -2.14, 0.09], [-0.19, 0, -2.18]]}, {"site": "O2", "mean": -2.2, "tensor": [[-1.89, -0.58, -0.21], [-0.63, -2.31, 0.01], [-0.26, 0.13, -2.4]]}, {"site": "O3", "mean": -2.12, "tensor": [[-1.95, -0.22, 0.41], [-0.28, -2.02, -0.25], [0.4, -0.25, -2.39]]}]}, "ground_state": {"method": "r²SCAN", "program": "dft", "energy_above_hull_meV_per_atom": 55, "magnetic_order": "none"}, "notes_on_the_results": {"notes": ["The remaining notes are on the crystal's structure and ground state.", "Another structure of this formula, one built by analogy in space group Pnma, lies 24 meV per atom below the crystal."]}, "run_times": {"this_property": ["HSE06 single point (20 atoms, 12 k-points): 9 s on 16 vCPUs (AMD EPYC).", "HSE06 DFPT permittivity and Born charges with their ground state (20 atoms, 12 k-points, further k-points of its own for the field's response): 60 s on 16 vCPUs (AMD EPYC).", "Together these used 18 vCPU-minutes."]}}